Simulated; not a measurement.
{"formula": "Hg2CdF8", "space_group": "P-1", "property": "effective masses", "method": {"name": "r²SCAN+rVV10 without spin–orbit coupling or phonons, as the bare bands' conductivity masses, averaged over each edge's carriers at 300 K", "program": "The DFT code and BoltzTraP2 26.3.1"}, "notes": ["A carrier's mass is the harmonic mean over directions.", "The distance to the next band is the least at one k-point, among the states within 0.1 eV of the edge.", "Spin–orbit coupling on its heavy atoms can change the masses markedly.", "The moments are held in their order, which a real crystal may have lost at 300 K. Another order, even of nearly the same energy, can halve or double a heavy mass.", "Values are capped at 50 mₑ. A heavier mass is only rough, and the interpolation's noise can make it far too light.", "The remaining notes are on the crystal's structure and ground state.", "r²SCAN+rVV10 can choose the wrong magnetic order, or give one to a crystal that really has none."], "caution": "Some of these results are doubtful; see the notes after them.", "structure": {"cell": {"a": 4.94, "b": 5.889, "c": 5.893, "alpha": 72.22, "beta": 78.49, "gamma": 79.47}, "sites": [["Hg", "2i", 0.2952, 0.3476, 0.3372], ["Cd", "1a", 0, 0, 0], ["F", "2i", 0.242, 0.6364, 0.0336], ["F", "2i", 0.25, 0.054, 0.638], ["F", "2i", 0.2338, 0.5771, 0.5516], ["F", "2i", 0.31, 0.1258, 0.1269]], "relaxed_in": "r²SCAN+rVV10", "starting_structure": "a calculated one from the Alexandria database"}, "values": {"electron_mass_mₑ": 3.9, "electron_masses_by_direction_mₑ": {"at 5° from b": 1.8, "at 13° from c": 5.8, "at 4° from the normal to the bc plane": 29}, "electron_mass_within_layers_mₑ": 2.7, "electron_density_of_states_mass_mₑ": 5.6, "effective_density_of_conduction_states_at_300_K_per_cm3": 3.3e+20, "distance_to_the_next_conduction_band_of_its_spin_eV": 0.09, "hole_mass_mₑ": 6.4, "hole_masses_by_direction_mₑ": {"at 3° from b": 2.5, "at 6° from the normal to the ab plane": 24, "at 4° from the normal to the bc plane": "over 50"}, "hole_mass_within_layers_mₑ": 4.5, "hole_density_of_states_mass_mₑ": 9.8, "effective_density_of_valence_states_at_300_K_per_cm3": 7.7e+20, "distance_to_the_next_valence_band_of_its_spin_eV": 0.08}, "ground_state": {"method": "r²SCAN+rVV10", "program": "dft", "energy_above_hull_meV_per_atom": 55, "magnetic_order": "antiferromagnetic"}, "notes_on_the_results": {"notes": ["Holes: 2.47 mₑ at 3° from b, 23.6 at 6° from the normal to the ab plane and 52 at 4° from the normal to the bc plane, with a harmonic mean of 6.42. Within the layers the mass runs from 2.47 mₑ along b to 23.6 at 9° from the normal to the ab plane, with a harmonic mean of 4.48. Their density-of-states mass, with all bands and valleys, is 9.84 mₑ. At the edge's own wavevector, the next band of its spin lies 0.09 eV lower. Among the states within 0.1 eV of the edge, that vertical distance falls to about 0.08 eV.", "The gap of these bands, 0.57 eV, is well under HSE06's, 1.83, so their edges may be other states than the real ones, or have other shapes.", "The magnetic cell is twice as large as the crystal's primitive cell. That folds the bands, so the next band can be the same one, brought from another wavevector.", "The remaining notes are on the crystal's structure and ground state.", "At its size, the gap in r²SCAN+rVV10 is typically 20 to 40% too narrow, by our tests, and can be under half the real one."], "on_the_method": {"known_error": "We have no test on magnets or on bands as narrow as its electrons' and holes', whose masses depend strongly on the functional, and whose real carriers often hop as small polarons."}}, "run_times": {"this_property": ["r²SCAN+rVV10 single point with band energies, 6 runs (22 atoms, 140 k-points, spin-polarised): from 16 s (bands at 1 k-point) to 1.8 min (bands at 320 k-points) on 16 vCPUs (Intel Xeon), summing to 6.5 min.", "BoltzTraP2, band interpolation and Boltzmann transport (22 atoms, 8 bands, 454 irreducible k-points): 6 s on 4 vCPUs (AMD EPYC).", "Together these used 1.7 vCPU-hours."]}}